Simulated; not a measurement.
{"formula": "AgPtSbS3", "space_group": "P2_12_12_1", "property": "band gap under pressure", "method": {"name": "r²SCAN, from cells of slightly less and more volume with the shape and atoms relaxed, at 0 K", "program": "dft", "known_error": "In our tests of r²SCAN on nine mostly stiff crystals without moments, the gap's dE/d ln V was on average 1.0 eV from the measured one and its dE/dP 7 meV per GPa, though a soft crystal's error per GPa can be many times that."}, "notes": ["The slopes leave out spin–orbit coupling, which can change them.", "The remaining notes are on the crystal's structure and ground state.", "r²SCAN puts Cu's and Ag's filled d levels too high, so such a compound's gap is typically 0.6 to 1.1 eV too narrow, and can close."], "values": {"gap_slope_with_pressure_meV_per_GPa": null, "gap_slope_with_log_volume_eV": null, "least_direct_gap_slope_with_log_volume_eV": null, "hydrostatic_bulk_modulus_GPa": null}, "structure": {"cell": {"a": 4.981, "b": 7.974, "c": 13.406}, "sites": [["Ag", "4a", 0.0443, 0.1394, 0.4407], ["Pt", "4a", 0.0153, 0.6112, 0.7458], ["Sb", "4a", 0.0199, 0.1511, 0.1297], ["S", "4a", 0.1854, 0.126, 0.9127], ["S", "4a", 0.2239, 0.356, 0.7121], ["S", "4a", 0.2159, 0.5941, 0.9019]], "relaxed_in": "r²SCAN", "starting_structure": "a calculated one from the Open Quantum Materials Database"}, "ground_state": {"method": "r²SCAN", "program": "dft", "energy_above_hull_meV_per_atom": 11, "band_gap_eV": 1.02, "band_gap_with_spin_orbit_eV": 0.99, "magnetic_order": "none"}, "notes_on_the_results": {"notes": ["Under pressure the structure rearranges, with atoms moving by up to 0.14 Å, so the numbers that follow may be far off, and don't count as results. With 2% less and more volume (steps of 0.02 in ln V), and the shape and atoms relaxed, the pressure changes by +0.47 and −0.51 GPa, which is a bulk modulus of 24.4 GPa. Each 1% of volume changes a by 0.94%, b by 0.01% and c by 0.06%. The r²SCAN gap changes by −43 meV when squeezed and by +53 meV when stretched. Those make no single slope. The squeezed side alone gives a dE/d ln V of 2.15 eV and the stretched side 2.64, and neither counts as a result. The least direct gap changes by −44 meV when squeezed and by +52 meV when stretched, so its dE/d ln V is 2.41 eV and its dE/dP is −98.7 meV per GPa."]}, "run_times": {"this_property": ["r²SCAN relaxation in a fixed cell, 8 runs (24 atoms, 80 k-points): from 69 s (6 steps) to 3.1 min (7 steps) on 16 vCPUs (Intel Xeon), summing to 14 min.", "r²SCAN single point with band energies, 3 runs (24 atoms, 24 k-points, bands at 31 k-points): 28 to 30 s each on 16 vCPUs (Intel Xeon), summing to 88 s.", "Together these used 4.2 vCPU-hours."]}}